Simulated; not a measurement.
{"formula": "CeSeCl", "space_group": "P2_1/c", "property": "magnetic ground state among collinear orders", "method": {"name": "r²SCAN+rVV10", "program": "dft", "known_error": "On compounds of Ce, Yb and the actinides in our tests, it told rightly whether a magnet has a net moment or is an antiferromagnet in 29 of 41, and gave moments to 30 of 43 that have no magnetic order. Its competing phases and elements may have used any of our builds. Put on one zero, their energies agreed within 0.13 meV per atom in nine of ten, but about one magnetic run in fifty ended in another state."}, "notes": ["The moments are spins alone, and a site's is that within a sphere whose radius is about 0.4 of its atom's shortest bond.", "r²SCAN leaves the 4f electron of trivalent Ce at the Fermi level, which can make an insulator a metal. A partly filled 4f shell has several states in r²SCAN, and a calculation can end in one that is up to 0.1 eV per atom above the lowest.", "The moment on Ce is the spin alone, without the orbital moment, which opposes the spin and is usually larger."], "caution": "Some of these results are doubtful; see the notes after them.", "values": {"magnetic_order": "ferromagnetic", "kind_of_order_is_decided_in_this_method": false, "net_moment_μB_per_formula_unit": 1.0, "magnetisation_T": 0.13, "site_moments_μB": {"Ce": 1.0}, "list_of_orders": [{"order": "spins opposed in none of the Ce–Ce pairs at 4.48 Å, none at 4.56 Å, half at 4.68 Å, none at 5.58 Å and all at 5.64 Å", "energy_meV_per_magnetic_atom": 0.0}, {"order": "parallel spins", "energy_meV_per_magnetic_atom": 0}, {"order": "spins opposed in none of the Ce–Ce pairs at 4.48 Å, all at 4.56 Å, half at 4.68 Å, all at 5.58 Å and all at 5.64 Å", "energy_meV_per_magnetic_atom": 0.6}, {"order": "spins opposed in half of the Ce–Ce pairs at 4.48 Å, none at 4.56 Å, all at 4.68 Å, half at 5.58 Å and half at 5.64 Å", "energy_meV_per_magnetic_atom": 0.9}]}, "structure": {"cell": {"a": 7.021, "b": 7.069, "c": 7.304, "beta": 101.97}, "sites": [["Ce", "4e", 0.1998, 0.0488, 0.2947], ["Se", "4e", 0.0699, 0.7462, 0.5143], ["Cl", "4e", 0.4466, 0.186, 0.643]], "relaxed_in": "r²SCAN+rVV10", "starting_structure": "a calculated one, made by putting other elements into a structure from the Materials Project or the Crystallography Open Database and relaxing it with the learned potential PET-OMat"}, "ground_state": {"method": "r²SCAN+rVV10", "program": "dft", "energy_above_hull_meV_per_atom": 50}, "notes_on_the_results": {"notes": ["By their coarse meshes of k-points, the list's energies can be several meV off.", "The crystal lies 50 meV per atom above another structure of this formula, one built by analogy with a form of LaSeCl, in space group Pnma.", "The magnetic order is undecided, since the lowest states are too close to rank with confidence. One of them has opposed spins and no net moment, and the values are for another. The pairs that Se or Cl bridges at over 140° are Ce–Se–Ce at 5.58 Å (145°); and Ce–Cl–Ce at 5.64 Å (148°).", "This is the lowest state found from 14 collinear starts. The list's distances and energies, per Ce, are from rougher runs with fewer k-points, on the structure relaxed from parallel spins. With the full k-points, and relaxed only where that promised a gain, the best other state lies within 0.1 meV per Ce of it. In the rougher runs, an opposed order at +2.2 meV per Ce has a gap in r²SCAN+rVV10 that is 0.09 eV wider than parallel spins'. The list leaves out further states, from +1.0 up.", "Beside the open 4f shell of trivalent Ce, the gap in r²SCAN+rVV10 usually opens at the 4f levels, and one of this size was typically a third of HSE06's in our tests."]}}